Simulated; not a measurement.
{"property": "adsorption energy", "adsorbate": "BuNH2", "adsorbate_name": "butylamine", "adsorbate_formula": "C4H11N", "surface": "TiN(111), with a full layer of NH in the places of the next N", "series": ["Adsorption of ammonia and the primary amines, RNH2, on TiN(111), with a full layer of NH in the places of the next N, changing the group R", "Adsorption of butyl compounds, BuX, on TiN(111), with a full layer of NH in the places of the next N, changing the head group X", "Adsorption of BuNH2 on TiN(111), changing how the surface is ended"], "definition": "The energy of the slab with one adsorbate, less those of the relaxed clean slab and the free adsorbate, so that a negative one means binding. It has no zero-point, thermal or spin–orbit term.", "method": "Plane-wave PAW DFT, with a dipole correction and Gaussian smearing of 0.2 eV, extrapolated to none. r²SCAN+rVV10 relaxed the slabs at a cutoff of 570 eV with a shifted 2×2 mesh, and their energies are single points with a shifted 3×3 mesh. rev-vdW-DF2 and vdW-DF2 each relaxed the lowest structure and its references again, with no search of its own (so a looser form may be lower in it) and with the slab scaled to its own lattice, at 510 eV (570 for vdW-DF2). The free adsorbate is in a box, at Γ with 0.01 eV of smearing, relaxed from a conformer that the learned potential OrbMol chose. The DFT code's cutoffs are the middle of a smooth edge, and its single points have its search for lower electronic states. The slab's runs have no spin.", "slab": "The slab was cut from the bulk crystal, with 7 atomic layers, of which 4 are Ti. The lowest 3 are held at the bulk's places. A held layer of O covers its back. Its cell has 48 Ti, 48 N, 12 H and 12 O, and one adsorbate on one side, which is 1.08 per nm².", "search": "The learned potential PET-MAD with D3 and another learned potential proposed poses from 240 starts and 48 further moves. DFT took a few steps in 10 trials, and went on to relax 4. The search was for the whole molecule, and didn't look for its reactions, whose products may lie much lower. Starts were put in contact, so a barrier may lie between the gas and a structure here.", "known_errors": "This sort of face wasn't checked against measurements. On others r²SCAN+rVV10 mostly bound small adsorbates too strongly, with mean errors of 23% for atoms, radicals and CO on bare metals, 31% for other molecules there and 41% on bare conducting compounds. Against the RPA on its own structures, on Cu, Ru, Mo and TiN, r²SCAN+rVV10 bound molecules more strongly by 0.42 eV on average (44%, in 38 cases), and atoms and radicals by 0.45 eV (12%, in 17). rev-vdW-DF2 did so by 21% and 13%. In 70 random cases, two searches that were at least as thorough as this one differed by over 0.05 eV in five (by up to 1.2 eV, or about 50%), and in a sixth only one of them found a minimum with the molecule whole. So a lower structure is missed in a few per cent or more. In 25 cases, 1.3 to 2 times the area moved the energy by 0.02 eV on average (1%), and 0.19 at most. On ten metallic faces two more held layers moved CO's and O's energies by 0.06 eV on average (2%), and by 0.13 at most.", "notes": ["The full, ordered layer is an idealised ending."], "adsorption_energy_eV": {"r²SCAN+rVV10": -0.57, "rev-vdW-DF2": -0.49, "vdW-DF2": -0.49}, "agreement": "The 3 functionals agree on the sign. They span 0.08 eV, or 14% of r²SCAN+rVV10's value.", "log10_of_the_desorption_rate_per_s": {"about": "Only an estimate, which takes the binding energy for the barrier. Its prefactor of 1e16 per second is assumed, and could be off by two or three powers of ten. Each 0.1 eV of error in the energy is about another, and r²SCAN+rVV10 mostly binds too strongly, so the true rate is probably higher, and may lie outside the range. A reaction may come first.", "150 °C": {"r²SCAN+rVV10": 9, "range_over_the_functionals": [9, 10]}, "300 °C": {"r²SCAN+rVV10": 11, "range_over_the_functionals": [11, 12]}}, "in_r²SCAN+rVV10": {"geometry": {"about": "A bond here is a distance within 0.4 Å of the sum of two covalent radii, or 0.3 Å with H.", "binding": "No atom of it is within bonding distance of the surface. It accepts 1 hydrogen bond.", "hydrogen_bonds_ang": [{"surface N–H···N": 2.35}], "height_of_its_lowest_N_over_the_outermost_N_ang": 2.96, "largest_move_in_the_slab_but_for_H_ang": {"Ti": 0.03}, "shortest_distance_to_its_periodic_images_ang": 4.7}, "parts_of_the_energy_eV": {"straining_the_slab": 0.03, "straining_the_adsorbate": 0.0, "between_its_periodic_images_without_the_slab": -0.01, "joining_the_two_in_those_shapes": -0.59}, "rVV10's_term_within_the_whole_eV": -0.37, "bader_charges_e": {"net_on_the_adsorbate's_atoms": -0.01, "at_its_closest_bonds_before_and_after": {"surface H (which had bonds to 1 N)": [0.35, 0.38], "adsorbate N (which had bonds to 1 C and 2 H)": [-1.04, -1.07]}}, "dipole_of_the_free_adsorbate_debye": 1.37, "work_function_clean_and_covered_eV": [2.49, 2.54], "other_relaxed_structures": [{"binding": "No atom of it is within bonding distance of the surface, and it has no ordinary hydrogen bond.", "energy_from_the_same_zero_eV": -0.55}], "structure": {"about": "In Å, from the slab's nearest atom, with z along the outward normal.", "cell_ang": [[10.347, 0.0, 0.0], [-5.174, 8.961, 0.0], [0.0, 0.0, 31.0]], "adsorbate": ["C -1.69 3.76 2.53", "C -2.47 2.45 2.54", "C -1.58 1.24 2.28", "C -2.36 -0.08 2.26", "N -1.58 -1.28 1.96", "H -0.91 3.77 3.29", "H -1.21 3.92 1.56", "H -2.35 4.62 2.72", "H -2.98 2.33 3.50", "H -3.26 2.49 1.78", "H -0.80 1.18 3.04", "H -1.08 1.36 1.31", "H -2.85 -0.23 3.23", "H -3.16 -0.02 1.52", "H -1.16 -1.20 1.04", "H -0.83 -1.39 2.63"], "nearest_atoms_of_the_slab": ["H 0.00 0.00 0.00", "H -2.81 -1.72 0.00", "H -2.78 1.44 0.00", "H -0.09 2.91 0.00", "H -2.76 4.41 0.01", "H -0.18 -3.14 0.01", "N -0.15 -0.08 -1.00", "N -2.75 -1.58 -1.01", "H -5.35 -0.10 0.01", "H -0.15 5.89 0.01", "H -5.35 2.90 0.01", "N -2.74 1.41 -1.01", "N -0.15 2.90 -1.01", "N -0.15 -3.08 -1.00", "N -2.74 4.40 -1.00", "N -5.33 -0.08 -1.00", "Ti -1.87 -0.09 -2.04", "N -0.15 5.89 -1.00", "N -5.33 2.90 -1.00", "Ti 0.71 -1.58 -2.07", "Ti -1.87 -3.07 -2.09", "H 2.43 1.42 0.01", "H 2.44 -1.59 0.02", "Ti -1.87 2.91 -2.07", "H -2.73 -4.54 0.01", "Ti 0.71 1.42 -2.10"]}}, "as_the_other_functionals_relaxed_it": {"rev-vdW-DF2": {"lattice_longer_by_percent": 0.1, "distance_from_its_H_to_H_ang": 2.01}, "vdW-DF2": {"lattice_longer_by_percent": 2.5, "binding": "No atom of it is within bonding distance of the surface, and it has no ordinary hydrogen bond.", "distance_from_its_H_to_H_ang": 2.12}}, "orbital_levels_from_the_vacuum_eV": {"about": "An empty level within 1.2 eV of the vacuum is left out.", "r²SCAN+rVV10": {"free_adsorbate": {"highest_filled": -5.62}}}, "runs_below": "They are those on the slab with its adsorbate, and any that ran out of memory. The references' had like inputs, and are left out with their warnings. The first steps were stopped after six on purpose, which the DFT code can call a failure.", "run_times": ["relaxations with a learned potential, and not DFT (136 atoms): 43 s on one shared H100.", "search for poses with the learned potential PET-MAD-S 1.6.0 and D3 (136 atoms): 1,282 s on 16 vCPUs (AMD EPYC).", "r²SCAN+rVV10 first steps from several poses in the DFT code, 3 runs (136 atoms): 480 to 3,103 s each on 8 vCPUs (AMD EPYC, Intel Xeon).", "r²SCAN+rVV10 relaxation, 3 runs (136 atoms): 99 to 287 s each on 8 vCPUs (AMD EPYC, Intel Xeon).", "run in the DFT code that needed more memory, 2 runs: 398 to 634 s each on 8 vCPUs (AMD EPYC).", "r²SCAN+rVV10 single point (136 atoms): 528 s on 16 vCPUs (Intel Xeon).", "r²SCAN+rVV10 single point, 3 runs (136 atoms): 487 to 619 s each on 8 vCPUs (AMD EPYC, Intel Xeon).", "rev-vdW-DF2 relaxation (136 atoms): 924 s on 8 vCPUs (Intel Xeon).", "rev-vdW-DF2 single point (136 atoms): 583 s on 8 vCPUs (Intel Xeon).", "vdW-DF2 relaxation (136 atoms): 803 s on 8 vCPUs (AMD EPYC).", "vdW-DF2 single point (136 atoms): 91 s on 16 vCPUs (AMD EPYC)."]}